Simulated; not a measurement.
{"formula": "SrCuZnGa", "space_group": "R3m", "property": "electric field gradients and quadrupole couplings", "method": {"name": "r²SCAN", "program": "dft", "known_error": "In our tests on 74 crystals, 83 quadrupole couplings of various elements lay typically 10% from the measured ones, and within 25% four times in five, though small ones can be far off."}, "notes": ["The gradients are for atoms at rest. Vzz is the tensor's principal value of largest size. A coupling is the size of eQVzz/h, for the isotope's tabulated quadrupole moment Q (Stone, IAEA, INDC(NDS)-0833, 2021)."], "caution": "Some of these results are doubtful; see the notes after them.", "structure": {"cell": {"a": 4.274, "c": 16.584}, "sites": [["Sr", "3a", 0, 0, 0], ["Cu", "3a", 0, 0, 0.1888], ["Zn", "3a", 0, 0, 0.5159], ["Ga", "3a", 0, 0, 0.8043]], "relaxed_in": "r²SCAN", "starting_structure": "a calculated one from the Alexandria database"}, "values": {"sites": {"Sr": {"Vzz_1e21_V_per_m2": -6.01, "asymmetry": 0.0, "isotope": "87Sr", "quadrupole_coupling_size_MHz": 44.3, "highest_NQR_line_MHz": 7.39}, "Cu": {"Vzz_1e21_V_per_m2": 5.99, "asymmetry": 0.0, "Vzz_axis": "along c", "isotope": "63Cu", "quadrupole_coupling_size_MHz": 31.9, "highest_NQR_line_MHz": 15.9}, "Zn": {"Vzz_1e21_V_per_m2": 8.1, "asymmetry": 0.0, "isotope": "67Zn", "quadrupole_coupling_size_MHz": 23.9, "highest_NQR_line_MHz": 7.17}, "Ga": {"Vzz_1e21_V_per_m2": 3.15, "asymmetry": 0.0, "isotope": "69Ga", "quadrupole_coupling_size_MHz": 13.0, "highest_NQR_line_MHz": 6.52}}}, "ground_state": {"method": "r²SCAN", "program": "dft", "energy_above_hull_meV_per_atom": 54, "magnetic_order": "none"}, "notes_on_the_results": {"notes": ["By Löwdin's projections, Cu's d orbitals hold 9.76 electrons, and dxy + dx²−y² − (dxz + dyz)/2 − dz² is −0.04, with z along the axis of Vzz. These counts move charge from anions to cations, so they compare only between sites with like neighbours, and to about 0.03 electron. A positive imbalance makes Vzz more positive, but uneven p orbitals, which aren't counted, often outweigh it.", "At Sr, Zn and Ga, a coarser mesh of k-points may change the gradient by up to a quarter, or by 0.04 × 10²¹ V/m² where it is small."]}, "run_times": {"this_property": ["r²SCAN single point with electric field gradients, 2 runs (4 atoms): 13 s (5,324 k-points) and 38 s (12,544 k-points) on 16 vCPUs (AMD EPYC).", "r²SCAN single point (4 atoms, 2,560 k-points): 45 s on 4 vCPUs (AMD EPYC).", "Together these used 17 vCPU-minutes."]}}